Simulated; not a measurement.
{"formula": "HoPd2Ge", "space_group": "Pnma", "property": "orbital make-up of the electronic states", "method": {"name": "r²SCAN, with Löwdin's projections of the states", "program": "our DFT code", "known_error": "In our tests on 61 crystals, our DFT code and VASP agreed within 0.05 eV on a centre and 1 point on a share nine times in ten, but another choice of orbitals often changes a share by 10 to 60% of itself, and typically moves a centre by 0.1 eV, or by 0.3 for an early metal's d and 0.7 for a metal's p."}, "notes": ["Our DFT code projects the states on free atoms' orbitals, made orthogonal by Löwdin's method, and our own script averages over energy, so counts and shares are approximate.", "A shell's centre is the mean energy of the middle 80% of its filled states, over all its element's atoms, and its marks are the means around their 10% and 90% points. Its count includes its share of the bonds, so a formally empty shell has one too.", "Energies are from the Fermi level, and states are counted down to −12 eV, or −17 for Ho 5d, Ge 4s and Ge 4p. A shell may have gaps between its marks, so its centre is a mean and needn't be a level. Weight in a distant band can pull a mark far out, and the centre too.", "Densities of states are of both spins, and are converged to about 5%, except beside narrow peaks and in dips. Those at the Fermi level are averaged over about 0.1 eV, so beside a steep edge they take in its tail.", "The rest of the states lies in shells that aren't named, such as most elements' outer s, or in no orbital, as between the atoms. Most metals' empty p shells aren't projected on, so their neighbours' counts and shares take in part of that weight.", "The d shell of Ho is wide enough to take in part of the neighbours' states, so its weight in the filled states and at the Fermi level can be too high.", "The remaining notes are on the crystal's structure and ground state.", "Ho is calculated as trivalent, with its 4f electrons held in the core, so their moment and levels are left out. Its PAW file is pslibrary's, regenerated with an added f projector that was set by agreement with VASP."], "structure": {"cell": {"a": 7.316, "b": 7.07, "c": 5.557}, "sites": [["Ho", "4c", 0.028, 0.25, 0.1466], ["Pd", "8d", 0.1828, 0.0513, 0.5859], ["Ge", "4c", 0.3797, 0.25, 0.8553]], "relaxed_in": "r²SCAN", "starting_structure": "a calculated one from the Materials Project"}, "values": {"filled_shells": {"Ho 5d": {"electrons_per_atom": 2.0, "centre_eV": -2.89, "lower_mark_eV": -6.9, "upper_mark_eV": -0.5}, "Pd 4d": {"electrons_per_atom": 9.3, "centre_eV": -3.58, "lower_mark_eV": -5.1, "upper_mark_eV": -2.1}, "Ge 4s": {"electrons_per_atom": 1.3, "centre_eV": -9.5, "lower_mark_eV": -10.5, "upper_mark_eV": -3.9}, "Ge 4p": {"electrons_per_atom": 3.0, "centre_eV": -3.6, "lower_mark_eV": -5.8, "upper_mark_eV": -0.8}}, "states_at_the_fermi_level_per_eV_per_atom": 0.3, "mean_states_per_eV_per_atom_in_ranges_from_the_fermi_level": {"−1.5 to 0 eV": 0.43, "−0.3 to 0 eV": 0.3, "0 to 0.3 eV": 0.41, "0 to 1.5 eV": 0.44}, "shares_at_the_fermi_level_percent": {"Ho 5d": 31, "Ge 4p": 27, "Pd 4d": 24, "Ge 4s": 1, "the rest": 16}, "states_at_the_fermi_level_per_eV_per_atom_of_its_element": {"Ho 5d": 0.38, "Pd 4d": 0.15, "Ge 4s": 0.016, "Ge 4p": 0.33}}, "ground_state": {"method": "r²SCAN", "program": "our DFT code", "energy_above_hull_meV_per_atom": 0, "magnetic_order_without_4f_moments": "none"}, "notes_on_the_results": {"notes": ["Within 1.5 eV of the Fermi level the density of states, per eV and atom and averaged over about 0.1 eV, is highest (0.55) at −0.75 eV. Within 1.5 eV of the Fermi level it is lowest (0.29) at −0.10 eV."]}, "run_times": {"this_property": ["Our DFT code, r²SCAN single point with density of states (16 atoms, 175 k-points, 1,080-point k-mesh for the density of states): 70 s on 16 vCPUs (AMD EPYC)."]}}